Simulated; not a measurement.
{"formula": "FeTa2Se6", "space_group": "C2/m", "property": "Bader charges", "method": {"name": "r²SCAN+rVV10, with Bader's analysis of the density", "program": "our DFT code", "known_error": "In our tests on over 100 crystals, our DFT code's and VASP's mean charges of an element differed by 0.01 e in the median, and by about 0.3 e at most, in perchlorates, where our DFT code's match a calculation with all the electrons."}, "notes": ["A Bader charge is not an oxidation state: in a salt it's usually smaller, and in an alloy it also counts how the atoms share the space.", "Our own script averages the atoms' charges, and gives any maximum of the density on a bond between two like atoms of a non-metal or metalloid to those atoms.", "Electrons between the atoms, as in an electride, count as an atom's unless the density has a maximum there.", "The values leave out spin–orbit coupling.", "The remaining notes are on the crystal's structure and ground state.", "Without a U, r²SCAN+rVV10 can turn an insulating sulfide or selenide with moments into a metal, as r²SCAN did GaV₄S₈ in our tests, though most such metals had no gap in HSE06 either.", "r²SCAN+rVV10 can give a metal moments that are too large, or that the real one lacks, and can choose the wrong order."], "caution": "The crystal's structure or ground state is in some doubt; see the notes after the results.", "values": {"mean_charges_e": {"Fe": 0.66, "Ta": 1.77, "Se": -0.7}, "mean_basin_volumes_Å3": {"Fe": 13.4, "Ta": 13.2, "Se": 26.4}}, "structure": {"cell": {"a": 12.786, "b": 3.401, "c": 10.416, "beta": 118.86}, "sites": [["Fe", "2a", 0, 0, 0], ["Ta", "4i", 0.3267, 0, 0.7159], ["Se", "4i", 0.0023, 0, 0.231], ["Se", "4i", 0.2121, 0, 0.1217], ["Se", "4i", 0.3367, 0, 0.4592]], "relaxed_in": "r²SCAN+rVV10", "starting_structure": "a calculated one from the Alexandria database"}, "ground_state": {"method": "r²SCAN+rVV10", "program": "our DFT code", "energy_above_hull_meV_per_atom": 30, "magnetic_order": "antiferromagnetic", "kind_of_order_is_decided_in_this_method": false}, "notes_on_the_results": {"notes": ["The remaining notes are on the crystal's structure and ground state.", "The magnetic order is undecided, since the lowest states are too close to rank with confidence."]}, "run_times": {"this_property": ["Our DFT code, r²SCAN+rVV10 single point with Bader charges (18 atoms, 240 k-points, spin-polarised): 93 s on 16 vCPUs (AMD EPYC)."]}}